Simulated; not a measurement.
{"formula": "Ca2ZnGa7", "space_group": "P-4m2", "property": "orbital make-up of the electronic states", "method": {"name": "r²SCAN, with Löwdin's projections of the states", "program": "our DFT code", "known_error": "In our tests on 61 crystals, our DFT code and VASP agreed within 0.05 eV on a centre and 1 point on a share nine times in ten, but another choice of orbitals often changes a share by 10 to 60% of itself, and typically moves a centre by 0.1 eV, or by 0.3 for an early metal's d and 0.7 for a metal's p."}, "notes": ["Our DFT code projects the states on free atoms' orbitals, made orthogonal by Löwdin's method, and our own script averages over energy, so counts and shares are approximate.", "A shell's centre is the mean energy of the middle 80% of its filled states, over all its element's atoms, and its marks are the means around their 10% and 90% points. Its count includes its share of the bonds, so a formally empty shell has one too.", "In our tests against measurement (in arXiv:1505.05245 and arXiv:2007.11150), r²SCAN put the d states of Zn and Cd 1.6 to 3.2 eV too high.", "Energies are from the Fermi level, and states are counted down to −17 eV. A shell may have gaps between its marks, so its centre is a mean and needn't be a level. Weight in a distant band can pull a mark far out, and the centre too.", "Densities of states are of both spins, and are converged to about 5%, except beside narrow peaks and in dips. Those at the Fermi level are averaged over about 0.1 eV, so beside a steep edge they take in its tail.", "The rest of the states lies in shells that aren't named, such as most elements' outer s, or in no orbital, as between the atoms. Most metals' empty p shells aren't projected on, so their neighbours' counts and shares take in part of that weight.", "The empty d shell of Ca is projected on for the shares, and not for the counts.", "The d shell of Ca is wide enough to take in part of the neighbours' states, so its weight at the Fermi level can be too high."], "structure": {"cell": {"a": 4.248, "c": 10.773}, "sites": [["Ca", "2g", 0, 0.5, 0.2471], ["Zn", "1a", 0, 0, 0], ["Ga", "1b", 0.5, 0.5, 0], ["Ga", "1c", 0.5, 0.5, 0.5], ["Ga", "1d", 0, 0, 0.5], ["Ga", "2g", 0, 0.5, 0.6377], ["Ga", "2g", 0, 0.5, 0.8652]], "relaxed_in": "r²SCAN", "starting_structure": "a calculated one from the Alexandria database"}, "values": {"filled_shells": {"Zn 3d": {"electrons_per_atom": 10.0, "centre_eV": -7.74, "lower_mark_eV": -8.1, "upper_mark_eV": -7.4}, "Ga 4s": {"electrons_per_atom": 1.1, "centre_eV": -6.96, "lower_mark_eV": -10.3, "upper_mark_eV": -2.5}, "Ga 4p": {"electrons_per_atom": 2.5, "centre_eV": -3.58, "lower_mark_eV": -8.4, "upper_mark_eV": -0.9}}, "states_at_the_fermi_level_per_eV_per_atom": 0.21, "mean_states_per_eV_per_atom_in_ranges_from_the_fermi_level": {"−1.5 to 0 eV": 0.3, "−0.3 to 0 eV": 0.22, "0 to 0.3 eV": 0.21, "0 to 1.5 eV": 0.32}, "shares_at_the_fermi_level_percent": {"Ga 4p": 61, "Ca 3d": 17, "Ga 4s": 13, "the rest": 8}, "states_at_the_fermi_level_per_eV_per_atom_of_its_element": {"Ca 3d": 0.18, "Zn 3d": 0.01, "Ga 4s": 0.038, "Ga 4p": 0.18}}, "ground_state": {"method": "r²SCAN", "program": "our DFT code", "energy_above_hull_meV_per_atom": 1, "magnetic_order": "none"}, "notes_on_the_results": {"notes": ["Within 1.5 eV of the Fermi level the density of states, per eV and atom and averaged over about 0.1 eV, is highest (0.52) at +1.25 eV. Within 1.5 eV of the Fermi level it is lowest (0.14) at +0.50 eV."]}, "run_times": {"this_property": ["Our DFT code, r²SCAN single point with density of states, 2 runs (10 atoms, 324 k-points, 1,536-point k-mesh for the density of states): 29 to 37 s each on 16 vCPUs (AMD EPYC).", "Of these, the runs added for the analysis of the shells (methods run: r²SCAN) used 7.7 vCPU-minutes.", "Of these, the runs added for the analysis of the Fermi level (methods run: r²SCAN) used 9.9 vCPU-minutes.", "A calculation may also rest on runs that weren't added for it."]}}